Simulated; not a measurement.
{"title": "P in place of N, by its depth in H-covered GaN(0001)", "sort": "surface segregation", "process": "epitaxy on GaN from the vapour, or its doping, pretreatment or contamination", "equation": "P (deep) + N (shallow) → P (shallow) + N (deep)", "surface": "H-covered GaN(0001): the face that ends in Ga. Three top atoms in four bear H.", "series": [{"series": "surface segregation, as the dopant changes (its sublattice: anion sites; crystal: GaN; face: (0001); cover: H; with one top atom in four uncovered)", "what_changes": "the dopant", "here": "P"}, {"series": "surface segregation, as the crystal changes (dopant: P; its sublattice: anion sites; face: (0001); cover: H; with one top atom in four uncovered)", "what_changes": "the crystal", "here": "GaN"}, {"series": "surface segregation, as the face changes (dopant: P; its sublattice: anion sites; crystal: GaN; cover: H)", "what_changes": "the face", "here": "(0001), with one top atom in four uncovered"}], "method": {"slab": "The slab has 10 atomic layers, and was built at the bulk's r²SCAN+rVV10 lattice constants. Its lowest two layers are held, as is the underside's ending of H on three dangling bonds in four and BF₃ on the fourth. The top's reconstruction and cover were chosen, and weren't tested against others. The dopant was relaxed from the lattice's sites. No other form, such as an interstitial, was searched for. For this record DFT relaxed all but the 45 held atoms of the slab's 150 (Ga₆₀B₃PN₅₉H₁₈F₉), in a periodic cell of 11.01 by 11.01 Å at 120° (1.05 nm²) that is 27.5 Å high.", "dft": "Plane-wave PAW DFT in our DFT code, with a cutoff of 570 eV (around which the plane waves fade out), a 2×2 mesh of k-points shifted from Γ by 0.5 and 0.5 of a step, Gaussian smearing of 0.02 eV and a dipole correction. Structures were converged on r²SCAN+rVV10's own forces, to 0.03 eV/Å unless a doubt says otherwise, by our optimiser, in which a learned potential only chooses the next point. Each energy is then a single point with a search for lower electronic states, magnetic ones included. The values in HSE06-D3(BJ), rev-vdW-DF2, RPBE and ωB97M-V are such single points on r²SCAN+rVV10's structures, and not those methods' own minima or saddles. RPBE has no dispersion term, so can put a state that dispersion binds, as it does a large adsorbed molecule, far too high.", "search": "Each slab was relaxed by DFT from the built lattice, with no search for rebuilt forms, so a lower form may exist."}, "known_errors": ["This sort of step missed our check against measurements. Against 6 measured segregation enthalpies on Si(001) and Ge(001), r²SCAN+rVV10 was off by 0.29 eV on average (53% of their mean size), and too low in 4. On the same structures the error was 0.30 eV (53%) in HSE06-D3(BJ), 0.26 eV (47%) in rev-vdW-DF2, 0.28 eV (51%) in RPBE. Of 9 differences over 0.3 eV between those cases, r²SCAN+rVV10 had the right sign in 8, and was off by 0.39 eV (72%) on average. The references are all one laboratory's, from growth that may not have reached equilibrium, and no compound was checked.", "On our structures, mostly of non-metals, VASP's single points repeated 133 of r²SCAN+rVV10's barriers to 0.008 eV on average (1% of their mean size), and 159 reaction energies to 0.012 eV (1%). A finer k-mesh moved such values by under 0.01 eV on average (under 1%), and by 0.17 eV at most.", "Segregation energies can depend more on the k-mesh than that average, where the dopant gives a carrier. A dopant can also give its carrier to the surface's own states, and its energy then needn't have levelled off by the deep reference's layer.", "Energies are electronic ones, extrapolated to no smearing, with no zero-point, thermal or entropy terms and no spin–orbit coupling. They hold for this slab and coverage, and the slab's size wasn't varied for this case."], "doubts": ["Some of these results are doubtful; see the notes after them."], "values": [{"quantity": "segregation energy to the second atomic layer", "definition": "The neutral slab's energy with the P atom there, less that with it in the sixth atomic layer, so it's negative where the shallower site is favoured. There is one P atom to 105 Å² of the face, so neither state is the dilute bulk's. Where a layer has several such sites, the lowest counts.", "eV": {"r²SCAN+rVV10": -1.23, "HSE06-D3(BJ)": -1.16, "rev-vdW-DF2": -1.07, "RPBE": -1.02, "ωB97M-V": -1.24}, "agreement": "The slab's 4 methods with dispersion agree on the sign, and span 0.17 eV, or 14% of r²SCAN+rVV10's value. RPBE, without dispersion, has the same sign as r²SCAN+rVV10."}, {"quantity": "segregation energy to the fourth atomic layer", "definition": "As for the value before, at this site.", "eV": {"r²SCAN+rVV10": -0.28, "HSE06-D3(BJ)": -0.28, "rev-vdW-DF2": -0.26, "RPBE": -0.28, "ωB97M-V": -0.26}, "agreement": "The slab's 4 methods with dispersion agree on the sign, and span 0.02 eV, or 7% of r²SCAN+rVV10's value. RPBE, without dispersion, has the same sign as r²SCAN+rVV10."}], "states": {"about": "All of these are r²SCAN+rVV10's, unless a key names another method. An atom's number is its place in the cell, and a bonded neighbour is any atom within about 1.3 times the sum of the covalent radii, which at a saddle can be a mere contact. A slab's gap and edges are those of the whole thin slab at its k-points, surface states and underside included, so they aren't the material's own. Those points omit Γ, so they can overstate even the slab's gap, and serve only to compare states. The dipole is the whole cell's, and is positive where its positive end is on top.", "each": [{"state": "P in the second atomic layer", "formula": "Ga₆₀B₃PN₅₉H₁₈F₉", "forms_relaxed_by_dft": 2, "bonded_neighbours_Å": {"P16": "Ga1 2.19, Ga4 2.26, Ga6 2.26, Ga28 2.40"}, "bader_charges_e": {"P16": -0.99}, "gap_eV": {"r²SCAN+rVV10": 3.04, "HSE06-D3(BJ)": 3.87}, "band_edges_from_the_vacuum_eV": {"r²SCAN+rVV10": {"highest_filled": -6.93, "lowest_empty": -3.89}, "HSE06-D3(BJ)": {"highest_filled": -7.41, "lowest_empty": -3.53}}, "dipole_e_Å": 0.64, "positions_Å": "Ga1 3.54 -0.22 18.80; Ga4 6.84 1.58 19.32; Ga6 3.45 3.54 19.32; P16 4.64 1.68 18.82; Ga28 4.59 1.60 16.43"}, {"state": "P in the fourth atomic layer", "formula": "Ga₆₀B₃PN₅₉H₁₈F₉", "forms_relaxed_by_dft": 2, "bonded_neighbours_Å": {"P37": "Ga25 2.22, Ga28 2.22, Ga35 2.22, Ga49 2.23, Ga1 2.77"}, "bader_charges_e": {"P37": -1.17}, "gap_eV": {"r²SCAN+rVV10": 2.91, "HSE06-D3(BJ)": 3.74}, "band_edges_from_the_vacuum_eV": {"r²SCAN+rVV10": {"highest_filled": -6.95, "lowest_empty": -4.04}, "HSE06-D3(BJ)": {"highest_filled": -7.43, "lowest_empty": -3.68}}, "dipole_e_Å": 0.58, "positions_Å": "Ga1 3.67 0.00 18.59; Ga25 1.57 0.00 16.55; Ga28 4.72 1.82 16.55; Ga35 4.72 -1.82 16.55; P37 3.67 0.00 15.82; Ga49 3.67 0.00 13.59"}, {"state": "P in the sixth atomic layer", "formula": "Ga₆₀B₃PN₅₉H₁₈F₉", "forms_relaxed_by_dft": 2, "bonded_neighbours_Å": {"P64": "Ga76 2.19, Ga54 2.20, Ga52 2.20, Ga49 2.20"}, "bader_charges_e": {"P64": -1.11}, "gap_eV": {"r²SCAN+rVV10": 3.01, "HSE06-D3(BJ)": 3.85}, "band_edges_from_the_vacuum_eV": {"r²SCAN+rVV10": {"highest_filled": -7.0, "lowest_empty": -3.99}, "HSE06-D3(BJ)": {"highest_filled": -7.48, "lowest_empty": -3.63}}, "dipole_e_Å": 0.62, "positions_Å": "Ga49 3.55 -0.21 13.96; Ga52 6.66 1.59 13.94; Ga54 3.54 3.39 13.95; P64 4.58 1.59 13.23; Ga76 4.59 1.59 11.04"}]}, "notes_on_the_results": {"doubts": ["As DFT relaxed the state “P in the fourth atomic layer”, Ga1–P37 formed."]}, "run_times": ["r²SCAN+rVV10 relaxation in our DFT code, with the learned potential PET-MAD choosing the steps, 6 runs (150 atoms): 131 to 654 s each on 16 vCPUs (AMD EPYC, Intel Xeon).", "r²SCAN+rVV10 single point in our DFT code, with a search for lower electronic states, 6 runs (150 atoms): 168 to 592 s each on 16 vCPUs (AMD EPYC, Intel Xeon).", "rev-vdW-DF2 single point in our DFT code, with a search for lower electronic states, 3 runs (150 atoms): 127 to 472 s each on 16 vCPUs (AMD EPYC, Intel Xeon).", "RPBE single point in our DFT code, with a search for lower electronic states, 3 runs (150 atoms): 117 to 143 s each on 16 vCPUs (AMD EPYC, Intel Xeon).", "HSE06-D3(BJ) single point in our DFT code, with a search for lower electronic states, 3 runs (150 atoms): 977 to 1,355 s each on 16 vCPUs (AMD EPYC).", "a run of our DFT code that needed more memory, 3 runs (150 atoms): 1,642 to 2,821 s each on 16 vCPUs (AMD EPYC, AMD EPYC 9755).", "ωB97M-V single point in our DFT code, with a search for lower electronic states, 3 runs (150 atoms): 78 to 86 s each on one H100."]}